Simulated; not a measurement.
{"step": "COOH* → CO* + OH*", "face": "MnP-type RhSi(011)", "about": "Part of a network of reactions for the thermal atomic layer deposition of RhSi on itself. The slab was cut from the crystal at rev-vdW-DF2's lattice (a = 5.570, b = 3.107, c = 6.393 Å), and is 7.0 Å thick, with its lowest 50% of atoms held and Si outermost. In rev-vdW-DF2 it had the lowest surface energy of 38 endings of 9 low-index faces that aren't polar, each in its smallest cell, at chemical potentials midway between those of the film's equilibria with its two neighbouring solids. In rev-vdW-DF2's tests of this slab with Cl, CO and an adatom, a finer k-mesh than the energies' moved an energy of adsorption by up to 0.02 eV (1.2%), and more held layers by 0.05 eV (3.8%), where the percentages are of those energies' mean size. The film is taken to be this form of the crystal, though it may grow in another, or be amorphous.", "method": "Plane-wave PAW DFT in our DFT code. rev-vdW-DF2 made the structures and vibrations, from starts that learned potentials proposed, and r²SCAN+rVV10, optB88-vdW and RPBE are single points on those structures. optB88-vdW is close kin to rev-vdW-DF2, so their agreement shows little, and RPBE has no dispersion, so it binds large fragments too weakly. A star marks what is adsorbed. Each fragment is alone in its cell on a clean face, where a film that grows is crowded and rough. Energies are electronic, with no zero-point energy unless they say so. The slab is Rh48Si48, with its lowest 48 atoms held, in a cell of 1.58 nm² by 25 Å, with a dipole correction. Its k-mesh is 2×2 shifted for structures and 2×2 shifted for energies, which are extrapolated from a Gaussian smearing of 0.2 eV. Each energy had a search for lower electronic states. rev-vdW-DF2's also tested for a magnet, and the other methods have spin only where it found one. Wavenumbers are with the slab held still, so by the reduced mass the stretch of a bond to one of its atoms is too low, by up to about half where that atom is much the lighter. Reactants and products are each at their lowest found, and apart, from runs that aren't among those timed here. Atoms count as bonded within 1.22 times the sum of their covalent radii plus 0.1 Å, and hollows of different stacking aren't told apart.", "search": "The learned potential PET-MAD began 18 scans and 40 guesses with the bonds half made, and refined the lowest, which it also tried at 24 other places. Another learned potential climbed from 32 copies of the lowest tops. DFT tried 4 of the lowest paths, and a lower one may exist. Moves between sites and conformers are taken to be faster than the step. One calculator jumped between all these structures, which is the likely cause of any warning on its trajectory's energy.", "known_errors": ["Against 15 barriers of small molecules on Ru, Rh, Ir and NiAl, derived from measurements (three are those of functionals that match molecular beams, one of them RPBE), the mean absolute error was 0.41 eV (46% of the mean size) in rev-vdW-DF2, 0.50 (55%) in r²SCAN+rVV10, 0.35 (39%) in optB88-vdW and 0.16 (18%) in RPBE. On average rev-vdW-DF2 put the 7 from the gas 0.56 eV (77%) too low, the 5 splittings on the surface 0.29 eV (31%) too low and the 3 recombinations 0.28 eV (22%) too high. In rev-vdW-DF2, 29 differences between them of over 0.2 eV (0.87 on average) were 58% off, and 86% had the right sign. So rev-vdW-DF2 missed our pass mark (0.2 eV and 25%, with differences under 50% off and 85% right in sign). RPBE met it. Trends between faces are barely tested. No measured case had a halogen, a precursor or a large ligand, or was on Mo or a silicide.", "A random 162 steps were searched again on PET-MAD alone, about three times as hard and from another seed. In rev-vdW-DF2 its top was over 0.1 eV lower (about 14% of a typical barrier) in 24, and that much higher in 11. Only 10 of the lower ones were converged saddles that lead to the products, and those were at most 0.5 eV lower.", "As a test of the program alone, VASP made r²SCAN+rVV10 single points on the same structures for 1099 steps of smaller fragments without spin. Its barriers differed from our DFT code's by a mean 0.004 eV (0.6% of their mean size), and by at most 0.03."], "outcome": "The top is a saddle that was converged on DFT's forces, with a negative curvature along its mode. DFT relaxations from its two sides gave the structures before and after it. Those could stop at 0.05 eV/Å, so either may be a shelf and no true minimum. The saddle's mode hardly changes the reacting C–O distance, so it's mainly another motion, such as a turn, a slide or an approach to the slab.", "top_above_the_reactants_eV": {"rev-vdW-DF2": 0.87, "r²SCAN+rVV10": 0.97, "optB88-vdW": 0.83, "RPBE": 0.83, "range": "0.14 eV, 16% of their mean size (0.14 eV without RPBE)"}, "reaction_energy_eV": {"rev-vdW-DF2": -0.87, "r²SCAN+rVV10": -0.83, "optB88-vdW": -0.98, "RPBE": -1.02, "range": "0.19 eV, 21% of their mean size (0.15 eV without RPBE)", "signs": "agree"}, "rates": {"about": "By transition-state theory, at kT/h over the highest in free energy of the top and the two sides, with no tunnelling, diffusion or count of equivalent paths. Where two fragments meet, a constant is per site, and is to be multiplied by both coverages. The adsorbate's atoms vibrate harmonically on a rigid slab, with imaginary modes and those under 50 cm⁻¹ raised to that, which understates the entropy of what is loosely bound.", "°C": [200, 300, 400], "forward": {"rev-vdW-DF2_zero_point_change_to_the_top_eV": -0.04, "rev-vdW-DF2_prefactor_over_the_top_at_300_°C_per_s": "1.7e+13", "log10_rate_constant_per_s": {"rev-vdW-DF2": [4.3, 5.9, 7.0], "r²SCAN+rVV10": [3.2, 5.0, 6.2], "optB88-vdW": [4.7, 6.3, 7.3], "RPBE": [4.7, 6.2, 7.3], "range": [1.5, 1.3, 1.1], "range_without_RPBE": [1.5, 1.3, 1.1]}}, "backward": {"rev-vdW-DF2_zero_point_change_to_the_top_eV": 0.06, "rev-vdW-DF2_prefactor_over_the_top_at_300_°C_per_s": "1.4e+12", "log10_rate_constant_per_s": {"rev-vdW-DF2": [-6.9, -3.6, -1.3], "r²SCAN+rVV10": [-7.6, -4.2, -1.8], "optB88-vdW": [-7.6, -4.2, -1.8], "RPBE": [-8.1, -4.6, -2.2], "range": [1.2, 1.0, 0.9], "range_without_RPBE": [0.7, 0.6, 0.5]}}}, "in_rev-vdW-DF2": {"apart": {"COOH*": "O to 1 Si; C to 1 Rh and 1 Si", "CO*": "C to 2 Rh", "OH*": "O to 1 Si"}, "along_the_path": {"before": {"eV_against_the_top_on_the_structures_mesh": -0.09, "parting_C2–O3_Å": 1.36, "bonded": "C to 1 Rh"}, "top": {"eV_against_the_top_on_the_structures_mesh": 0.0, "parting_C2–O3_Å": 1.39, "bonded": "C to 1 Rh"}, "after": {"eV_against_the_top_on_the_structures_mesh": -1.81, "parting_C2–O3_Å": 3.04, "bonded": "C to 2 Rh; O to 1 Si"}}, "at_the_top": {"bonds_to_the_slab_Å": {"C2–Rh(s)": [2.04]}, "own_bonds_Å": {"O1–C2": 1.22, "C2–O3": 1.39, "O3–H4": 0.99}, "bader_charge_e": -0.36, "bader_charges_e": {"O1": -1.15, "C2": 1.28, "O3": -1.06, "H4": 0.56}, "work_function_eV": {"clean": 4.84, "with_it": 4.66}, "d_band_centre_of_the_bonded_atoms_when_clean_eV": -2.06, "largest_move_of_a_slab_atom_Å": 0.25, "wavenumbers_cm-1": "88i 52 94 263 279 495 634 657 932 1210 1599 3486", "structure_Å": "O1 0.00 0.00 1.86; C2 -1.00 0.51 1.37; O3 -2.13 0.62 2.17; H4 -1.90 0.20 3.03; Rh(s) -1.29 1.11 -0.56"}}, "run_times": ["a search for a fragment's poses with the learned potential PET-MAD (100 atoms): 700 s on 16 vCPUs (AMD EPYC).", "a search for a step's saddles with the learned potential PET-MAD (100 atoms): 1,488 s on 16 vCPUs (AMD EPYC).", "rev-vdW-DF2 search for a saddle and its ends in our DFT code, with the learned potential PET-MAD choosing the steps, 2 runs (100 atoms): 1,522 to 1,525 s each on 16 vCPUs (AMD EPYC, Intel Xeon).", "rev-vdW-DF2 relaxation of a slab in our DFT code (96 atoms): 34 s on 16 vCPUs (AMD EPYC).", "rev-vdW-DF2 single point on a slab in our DFT code, with a search for lower electronic states, 3 runs (96 to 100 atoms): 30 to 649 s each on 16 vCPUs (AMD EPYC, Intel Xeon).", "r²SCAN+rVV10 single point on a slab in our DFT code, with a search for lower electronic states, 2 runs (96 to 100 atoms): 138 to 453 s each on 16 vCPUs (AMD EPYC, Intel Xeon).", "optB88-vdW single point on a slab in our DFT code, with a search for lower electronic states, 2 runs (96 to 100 atoms): 26 to 53 s each on 16 vCPUs (AMD EPYC).", "RPBE single point on a slab in our DFT code, with a search for lower electronic states, 2 runs (96 to 100 atoms): 19 to 27 s each on 16 vCPUs (AMD EPYC).", "searches for saddles and their ends with a learned potential, and not DFT (100 atoms): 22 s on one shared H100.", "rev-vdW-DF2 force constants of an adsorbate by finite differences in our DFT code (100 atoms): 441 s on 16 vCPUs (AMD EPYC)."]}